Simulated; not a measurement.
{"formula": "KBi(CO3)2", "space_group": "C2/c", "property": "band gap", "method": {"name": "HSE06, without phonons or spin–orbit coupling, but for the values that name the coupling", "program": "dft", "known_error": "In our tests on 56 compounds of Tl, Pb or Bi, HSE06 without spin–orbit coupling missed the measured gap by 0.5 eV on average, and was usually too wide."}, "notes": ["HSE06's band edges were sought on its k-mesh, at points where the ground state's bands lie at or near their edges, and where its own levels pointed to a narrower gap. So a place that symmetry doesn't fix is usually taken from those bands, and is only rough.", "The change that spin–orbit coupling makes to the gap is from HSE06 made self-consistent with it.", "In our tests on 16 gaps under 4 eV, HSE06 with the coupling was 0.2 eV narrower than measured on average, and it can be 1 eV narrower in an ionic crystal.", "Coordinates of k are in the reciprocal axes of the conventional cell."], "values": {"band_gap_eV": 5.75, "gap_type": "indirect", "valence_top_at": "zone-boundary point k = (1, 0, −0.5)", "conduction_bottom_at": "near k = (0.52, 0.32, −0.1)", "least_direct_gap_eV": 5.87, "least_direct_gap_at": "near k = (0.52, 0.32, −0.1)", "band_gap_with_spin_orbit_eV": 4.69, "gap_type_with_spin_orbit": "indirect, but nearly direct", "least_direct_gap_with_spin_orbit_eV": 4.72}, "structure": {"cell": {"a": 8.684, "b": 9.803, "c": 7.127, "beta": 113.46}, "sites": [["K", "4e", 0, 0.1321, 0.25], ["Bi", "4e", 0, 0.5966, 0.25], ["C", "8f", 0.2337, 0.3868, 0.2754], ["O", "8f", 0.0851, 0.3923, 0.1227], ["O", "8f", 0.1742, 0.2168, 0.6921], ["O", "8f", 0.2263, 0.0082, 0.6057]], "relaxed_in": "r²SCAN", "starting_structure": "a calculated one from the Alexandria database"}, "ground_state": {"method": "r²SCAN", "program": "dft", "energy_above_hull_meV_per_atom": 0, "band_gap_eV": 4.76, "band_gap_with_spin_orbit_eV": 3.76, "magnetic_order": "none"}, "run_times": {"this_property": ["HSE06 single point with band energies, 2 runs (20 atoms): 8 s (18 k-points, bands at 4 k-points) and 13 s (3×3×3 k-mesh, bands at 8 k-points) on 16 vCPUs (AMD EPYC).", "HSE06+SOC single point with band energies (20 atoms, 18 k-points, bands at 4 k-points): 67 s on 16 vCPUs (AMD EPYC).", "Together these used 23 vCPU-minutes."]}}